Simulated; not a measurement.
{"conductor": "NiSi (MnP type)", "space_group": "Pnma", "boundary": "(110) twin boundary", "disorientation_deg": 67, "guest": "Mg in place of Si", "series": ["The resistance that guests add to the (110) twin boundary of NiSi (MnP type)", "The resistance that Mg adds to conductors' grain boundaries"], "method": "Landauer transmission at zero bias between two semi-infinite perfect crystals, from plane-wave PAW DFT in our DFT code, in r²SCAN, PBEsol and LAK (the meta-GGA of Lebeda, Aschebrock and Kümmel), all on one structure. The junction's potential comes from a slab of 138 atoms, with about 15 Å or more of each crystal, k-points that span 38 Å or more, a Gaussian smearing of 0.1 eV and no search for lower electronic states. Each crystal's potential comes from a bulk run of its own. The plane waves fade out smoothly around 480 eV in r²SCAN, 360 eV in PBEsol and 570 eV in LAK. The conductance per area, G, is averaged over the electrons' energies at 300 K, with the atoms at rest, and is summed over 929 inequivalent k-points in r²SCAN, which the program refined. With G₁ and G₂ the perfect crystals' ballistic conductances, the specific resistance is 1/G − (1/G₁ + 1/G₂)/2, a formula that takes the arriving electrons' directions to be randomised. 1 fΩ m² is 10⁻¹⁵ Ω m². Those sizes and methods are of the cell with 2.94 guests per nm². The clean boundary has the same cutoffs, in its own repeat.", "structure_found_by": "The clean boundary is flat, ordered and at 0 K. 999 trials on interatomic potentials, ranked by the learned potential PET-MAD, proposed its forms, at the crystal's own composition. r²SCAN relaxed the best in a periodic bicrystal, whose boundaries are about 13 Å apart, and this is the lowest that ended soundly, or the simplest that ties with it. It was then set between two perfect crystals at r²SCAN's lattice, which were held at the offset of that bicrystal's grains, and r²SCAN relaxed the 18 Å between them again, in a slab with about 7 Å or more of each. At 1.47 guests per nm², a learned potential proposed the guest's sites, r²SCAN relaxed 5 of them, and the lowest sound one was taken. Each denser cell starts from that site in a smaller repeat, with no new search, so it needn't be the lowest form at its coverage, and whether it would form wasn't calculated. Every cell was relaxed as a bicrystal with guests at one of its two boundaries, whose grains could part and slide, and then between perfect crystals as the clean one was. The guests are an ordered array, and not a random one. The dilute guest had no moment over 0.1 μB, so no cell has spin.", "tests": "On 15 ordered grain boundaries in 11 conductors, 25 Å of each crystal in the slab changed the resistance by at most 0.5%. Relaxing a region about 10 Å thicker around each of those boundaries changed its resistance by at most 2%. As a second code, SIESTA with TBtrans repeated 200 of our smaller ordered boundaries in PBEsol, on the same structures and by the same formula. Of those, 95 had a guest, and 183 were drawn at random. It gave no result on 2 more. Our DFT code's whole resistance differed from SIESTA's by a median 1.3%, and by at most 20%. In seven null tests, in which the guest was the host's own atom in a shaken supercell, the resistance came within 1.5% of the clean boundary's, and our margin for a real change is twice that. Without the refined run, what the guests add in the main method moved by a median 0.2% of the clean boundary's resistance, and by at most 3%, in 51 cells of 19 cases. A null test at copper's coherent twin was then 3.6% off, so without that run the margin is 7% at a boundary that reflects under a tenth.", "lab_check": "We found no usable measurement of what a known amount of an impurity adds to a boundary's resistance. On elemental metals' clean boundaries this method missed its lab check, as in earlier studies, since real polycrystals resisted up to several times as much.", "the_dilute_site": {"about": "In r²SCAN, PBEsol and RPBE, on r²SCAN's structures, scaled to each method's lattice, at a fixed length and at 0 K. A negative energy favours the boundary over the guest's lowest such site in the bulk. In 20 tests, twice the area moved such an energy by about 0.04 eV on average (3 to 6% of the mean size), and by 0.2 eV at most. The lab check above isn't of these energies.", "sort": "in place of Si", "distance_from_the_boundary's_plane_A": 0.49, "segregation_energy_eV": {"r²SCAN": -0.41, "PBEsol": -0.38, "RPBE": -0.38}}, "by_coverage": [{"guests_per_nm2": 1.47, "guests'_spacing_along_their_rows_and_between_those_A": [8.3, 8.2], "doubts": ["Some of these results are doubtful; see the notes after them."], "results": {"r²SCAN": {"specific_resistance_fOhm_m2": 1.28, "conductance_per_fOhm_m2": 0.341, "perfect_crystal's_ballistic_conductance_per_fOhm_m2": 0.605, "percent_of_channels_reflected": 43.7, "program's_estimate_of_the_k_sum's_error_in_the_conductance_percent": 0.6}, "PBEsol": {"specific_resistance_fOhm_m2": 1.24, "conductance_per_fOhm_m2": 0.3499, "perfect_crystal's_ballistic_conductance_per_fOhm_m2": 0.617, "percent_of_channels_reflected": 43.3, "program's_estimate_of_the_k_sum's_error_in_the_conductance_percent": 0.6}, "LAK": {"specific_resistance_fOhm_m2": 1.31, "conductance_per_fOhm_m2": 0.3359, "perfect_crystal's_ballistic_conductance_per_fOhm_m2": 0.599, "percent_of_channels_reflected": 44.0, "program's_estimate_of_the_k_sum's_error_in_the_conductance_percent": 0.6}}, "clean_boundary's_specific_resistance_fOhm_m2": {"r²SCAN": 1.17, "PBEsol": 1.15, "LAK": 1.19}, "added_resistance_fOhm_m2": {"r²SCAN": 0.11, "PBEsol": 0.09, "LAK": 0.12}, "added_as_percent_of_the_clean": {"r²SCAN": 9, "PBEsol": 8, "LAK": 10}, "agreement": "All 3 methods with a value have it raise the resistance, by 8% to 10%.", "in_r²SCAN": {"guest's_neighbours_within_1.25_times_its_shortest_bonds_A": {"Ni": [2.45, 2.47, 2.48, 2.5, 2.54, 2.72, 2.75], "Si": [2.55, 2.64, 2.73, 3.07]}, "widening_over_the_clean_boundary_A": 0.02, "grains'_slide_from_the_start_A": 0.01, "largest_change_in_a_distance_under_3.5_A_from_the_start_A": 0.01, "guest's_Bader_charge_e": 1.6}, "notes_on_the_results": {"doubts": ["In r²SCAN and PBEsol and LAK this cell or the clean one lacks the second, refined self-consistent run, so their difference is less sure."]}}, {"guests_per_nm2": 2.94, "guests'_spacing_along_their_rows_and_between_those_A": [5.6, 6.1], "doubts": ["Some of these results are doubtful; see the notes after them."], "results": {"r²SCAN": {"specific_resistance_fOhm_m2": 1.64, "conductance_per_fOhm_m2": 0.3036, "perfect_crystal's_ballistic_conductance_per_fOhm_m2": 0.605, "percent_of_channels_reflected": 49.8, "program's_estimate_of_the_k_sum's_error_in_the_conductance_percent": 0.6}, "PBEsol": {"specific_resistance_fOhm_m2": 1.56, "conductance_per_fOhm_m2": 0.3138, "perfect_crystal's_ballistic_conductance_per_fOhm_m2": 0.616, "percent_of_channels_reflected": 49.1, "program's_estimate_of_the_k_sum's_error_in_the_conductance_percent": 0.6}, "LAK": {"specific_resistance_fOhm_m2": 1.69, "conductance_per_fOhm_m2": 0.2973, "perfect_crystal's_ballistic_conductance_per_fOhm_m2": 0.599, "percent_of_channels_reflected": 50.4, "program's_estimate_of_the_k_sum's_error_in_the_conductance_percent": 0.6}}, "clean_boundary's_specific_resistance_fOhm_m2": {"r²SCAN": 1.17, "PBEsol": 1.15, "LAK": 1.19}, "added_resistance_fOhm_m2": {"r²SCAN": 0.47, "PBEsol": 0.42, "LAK": 0.51}, "added_as_percent_of_the_clean": {"r²SCAN": 40, "PBEsol": 36, "LAK": 43}, "agreement": "All 3 methods with a value have it raise the resistance, by 36% to 43%.", "in_r²SCAN": {"guest's_neighbours_within_1.25_times_its_shortest_bonds_A": {"Ni": [2.47, 2.48, 2.48, 2.52, 2.55, 2.73, 2.77], "Si": [2.56, 2.63, 2.74, 3.0]}, "widening_over_the_clean_boundary_A": 0.04, "grains'_slide_from_the_start_A": 0.07, "largest_change_in_a_distance_under_3.5_A_from_the_start_A": 0.16, "guest's_Bader_charge_e": 1.6}, "notes_on_the_results": {"doubts": ["In r²SCAN and PBEsol and LAK this cell or the clean one lacks the second, refined self-consistent run, so their difference is less sure."]}}], "the_boundary": {"about": "In r²SCAN, for the clean boundary in the periodic bicrystal. A bond joins unlike atoms within 2.94 Å. An atom is disturbed if its neighbours lie, as a root mean square, over a tenth of the shortest bond from their places in either grain.", "lattice_constants_A": [5.111, 3.345, 5.569], "energy_J_m2": 0.647, "excess_volume_A3_per_A2": -0.05, "repeat's_area_A2": 34.0, "the_boundary's_plane_is": "a glide plane", "disturbed_atoms_per_nm2": 35.3, "net_bonds_missing_per_nm2": 0.0, "shortest_distances_A": {"bicrystal": {"Ni–Ni": 2.6, "Ni–Si": 2.25, "Si–Si": 2.5}, "bulk": {"Ni–Ni": 2.64, "Ni–Si": 2.26, "Si–Si": 2.65}}}, "structure_at_2.94_guests_per_nm2": {"guest's_place_among_the_atoms_between_counted_from_0": 24, "repeat_in_the_plane_A": [[5.5689, 0.0, 0.0], [0.0, 6.1081, 0.0]], "lower_crystal": {"fills_the_heights_below_A": 3.46, "vectors_A": [[5.5689, 0.0, 0.0], [0.0, 6.1081, 0.0], [0.0, -1.8314, 2.7987]], "atoms_A": [["Ni", 8.004, 5.07, 5.58], ["Ni", 5.22, 6.227, 8.336], ["Ni", 5.9, 8.366, 9.735], ["Ni", 8.685, 7.209, 6.979], ["Si", 4.632, 5.802, 6.059], ["Si", 7.416, 5.496, 7.857], ["Si", 9.272, 7.634, 9.256], ["Si", 6.488, 7.941, 7.458]]}, "atoms_between_A": [["Si", 3.709, 5.197, 3.659], ["Ni", 0.335, 5.928, 4.137], ["Ni", 3.121, 2.943, 4.172], ["Si", 0.925, 3.673, 4.658], ["Si", 1.858, 1.228, 5.061], ["Ni", 5.223, 1.966, 5.528], ["Ni", 2.434, 5.081, 5.574], ["Si", 4.633, 5.811, 6.058], ["Si", 3.712, 3.372, 6.454], ["Ni", 0.325, 4.092, 6.943], ["Ni", 3.124, 1.115, 6.997], ["Si", 0.936, 1.867, 7.446], ["Si", 1.783, 5.539, 7.807], ["Ni", 5.224, 0.172, 8.321], ["Ni", 2.456, 3.284, 8.361], ["Si", 4.665, 4.072, 8.937], ["Si", 3.733, 1.604, 9.266], ["Ni", 3.094, 5.513, 9.588], ["Ni", 0.351, 2.345, 9.668], ["Si", 0.901, 6.129, 10.317], ["Si", 1.984, 3.809, 10.618], ["Ni", 2.374, 1.588, 11.09], ["Ni", 5.417, 4.246, 11.29], ["Si", 4.575, 2.15, 11.603], ["Mg", 3.678, 5.826, 12.054], ["Ni", 0.426, 0.588, 12.551], ["Ni", 3.068, 3.495, 12.638], ["Si", 0.967, 2.749, 12.999], ["Si", 1.708, 5.129, 13.537], ["Ni", 5.181, 4.421, 13.915], ["Ni", 2.459, 1.261, 13.954], ["Si", 4.67, 0.594, 14.454], ["Si", 3.695, 2.977, 14.838], ["Ni", 0.342, 2.295, 15.338], ["Ni", 3.128, 5.275, 15.369], ["Si", 0.903, 4.535, 15.84], ["Si", 1.869, 0.887, 16.209], ["Ni", 5.23, 0.148, 16.729], ["Ni", 2.434, 3.134, 16.773], ["Si", 4.617, 2.403, 17.229], ["Si", 3.712, 4.842, 17.633], ["Ni", 0.336, 4.103, 18.107], ["Ni", 3.124, 0.977, 18.155], ["Si", 0.935, 0.251, 18.636], ["Si", 1.852, 2.692, 19.035], ["Ni", 5.226, 1.958, 19.501], ["Ni", 2.443, 4.952, 19.557], ["Si", 4.642, 4.214, 20.033], ["Si", 3.716, 0.552, 20.433], ["Ni", 0.342, 5.929, 20.914], ["Ni", 3.124, 2.805, 20.95], ["Si", 0.926, 2.075, 21.427]], "upper_crystal": {"fills_the_heights_above_A": 21.629, "vectors_A": [[-5.5689, 0.0, 0.0], [0.0, -6.1081, 0.0], [0.0, 1.8314, 2.7987]], "atoms_A": [["Ni", 3.12, 5.244, 15.353], ["Ni", 5.905, 4.087, 18.109], ["Ni", 5.224, 1.949, 19.508], ["Ni", 2.44, 3.106, 16.753], ["Si", 6.492, 4.512, 15.832], ["Si", 3.708, 4.819, 17.63], ["Si", 1.852, 2.681, 19.03], ["Si", 4.636, 2.374, 17.232]]}}, "run_times": ["r²SCAN relaxation between two leads, in our DFT code (92 atoms): 12 s on one H200.", "r²SCAN relaxation of a bicrystal and its third vector, in our DFT code (144 atoms): 116 s on 32 vCPUs (Intel Xeon).", "r²SCAN relaxation of a bicrystal and its third vector, in our DFT code (144 atoms): 18 s on one H200.", "r²SCAN relaxation between two leads, in our DFT code, 2 runs (92 to 184 atoms): 135 to 529 s each on 32 vCPUs (AMD EPYC 9755, Intel Xeon).", "r²SCAN transmission in our DFT code, 2 runs (138 to 276 atoms): 135 to 340 s each on one H100.", "PBEsol transmission in our DFT code, 2 runs (138 to 276 atoms): 114 to 336 s each on one H100.", "LAK transmission in our DFT code, 2 runs (138 to 276 atoms): 229 to 933 s each on one H100.", "r²SCAN transmission in our DFT code (138 atoms): 1,313 s on 32 vCPUs (AMD EPYC).", "PBEsol transmission in our DFT code (138 atoms): 1,944 s on 32 vCPUs (Intel Xeon).", "LAK transmission in our DFT code (138 atoms): 4,557 s on 32 vCPUs (Intel Xeon).", "r²SCAN relaxation of a bicrystal and its third vector, in our DFT code, 2 runs (72 atoms): 42 to 116 s each on 16 vCPUs (AMD EPYC)."]}